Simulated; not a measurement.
{"formula": "LaAgOTe", "space_group": "P4/nmm", "property": "point defect", "of": {"defect": "Te on O's site"}, "method": {"name": "HSE06 supercell at one k-point, with the atoms held where r²SCAN left them after a search in PBEsol, and corrected for its size", "program": "VASP 6.6.1, with our DFT code for the band gap and the permittivities, and pydefect 0.10.1 for the correction", "known_error": "This sort of defect wasn't checked systematically, but donors' levels deeper than 0.1 eV were 0.3 eV from measured ones on average, and anion vacancies' 0.5 eV; it binds localised holes less deeply than our study in r²SCAN, by up to 2 eV in the widest gaps."}, "notes": ["Charges from +2 to −2 were calculated, in a supercell of 48 atoms whose images lie 9.5 Å apart. There, at one mean-value k-point, away from Γ, VASP relaxed 18 defect structures with PBEsol, and then, with r²SCAN, the best at each charge that the defect held. A relaxation stops, often at its first step in the second functional, once it is predicted to gain under 4 meV more in the first or 8 meV in the second, and that gain is counted. One that runs out of steps may have up to 50 meV left. The size correction (after Kumagai and Oba) uses a static permittivity of 17 to 21 by axis.", "An electron that might trap itself beside it wasn't sought. Only the nearest neighbours are listed, so longer bonds may be left out.", "The remaining notes are on the crystal's structure and ground state.", "r²SCAN puts Cu's and Ag's filled d levels too high, so such a compound's gap is typically 0.6 to 1.1 eV too narrow, and can close.", "With spin–orbit coupling a gap in r²SCAN is usually too narrow, so it needn't be nearer the real one than the gap without."], "caution": "Some of these results are doubtful; see the notes after them.", "structure": {"origin_choice": 2, "cell": {"a": 4.236, "c": 9.983}, "sites": [["Ag", "2a", 0.75, 0.25, 0], ["La", "2c", 0.25, 0.25, 0.3838], ["O", "2b", 0.75, 0.25, 0.5], ["Te", "2c", 0.25, 0.25, 0.802]], "relaxed_in": "r²SCAN", "starting_structure": "a calculated one, made by putting other elements into a structure from the Materials Project or the Crystallography Open Database and relaxing it with the learned potential PET-OMat"}, "values": {"host_band_gap_eV": 2.4, "stable_charges": [1, 0, -2], "further_charges_may_be_stable": true, "transition_levels": [{"charges": "+1/0", "above_valence_band_eV": 0.17, "below_conduction_band_eV": 2.23}, {"charges": "0/-2", "above_valence_band_eV": 2.06, "below_conduction_band_eV": 0.33}]}, "ground_state": {"method": "r²SCAN", "program": "our DFT code", "energy_above_hull_meV_per_atom": 0, "magnetic_order": "none"}, "notes_on_the_results": {"notes": ["VASP then ran HSE06 on five of the defect's structures and on the perfect cell, with the atoms held. Those are the states that were stable in r²SCAN or might become so, and the hybrid hasn't tested any other charge. The valence-band top is the perfect cell's highest level, moved by r²SCAN's step from its k-point to the true top, and the gap of 2.4 eV is HSE06's by our DFT code. These values leave out spin–orbit coupling, which narrows the ground state's gap by 0.23 eV.", "As the Fermi level rises through the gap, the defect's charge goes from +1 to 0, then −2. (+1/0) lies 0.17 eV above the valence-band top and 2.23 eV below the conduction-band bottom. (0/−2) lies 2.06 eV above the valence-band top and 0.33 eV below the conduction-band bottom. It takes more than one electron at once, but there the charge −1 lies 0.07 eV higher, so near that a negative U isn't shown.", "Counting from the valence-band top, the study from r²SCAN's energies, in the same gap, has (+1/0) at 0.19 eV; (0/−2) at 2.00 eV. That study's energy at a charge of +1 isn't plain r²SCAN's, whose self-interaction tends to spread a carrier. The trapped hole's energy is taken from its orbital, as calculated in the same structure without that carrier.", "At a charge of 0, it has 4 La at 2.91 to 2.99 Å, 4 O at 3.07 to 3.41 Å and 1 Te at 3.53 Å, where O had 4 La at 2.41 Å, 4 O at 3.00 Å and 1 Te at 3.68 Å, and lies 0.4 Å off the site, and 2 La atoms have moved 0.8 Å away from the defect's site. At a charge of +1, with one unpaired electron and 49% of the atoms' spin on two Te, it has 4 La at 2.92 to 3.09 Å, 4 O at 3.02 to 3.49 Å and 1 Te at 3.27 Å, where O had 4 La at 2.41 Å and 4 O at 3.00 Å, and lies 0.6 Å off the site, and 2 La atoms have moved 0.8 to 0.9 Å away from the defect's site. At a charge of −2, it has 4 La at 2.98 to 3.04 Å, 4 O at 3.00 to 3.62 Å and 1 Te at 3.43 Å, where O had 4 La at 2.41 Å and 4 O at 3.00 Å, and lies 0.6 Å off the site, and one O atom has moved 1.0 Å off its site.", "At a charge of −2 at least one starting structure didn't settle, or rearranged the whole cell, and is left out. Much of the conduction-band bottom lies on La, whose 4f levels r²SCAN misplaces, so the defect's levels are less sure than usual."]}, "run_times": {"this_property": ["Our DFT code, r²SCAN single point (8 atoms, 64 k-points): 4 s on 4 vCPUs (AMD EPYC).", "Our DFT code, HSE06 single point with band energies (8 atoms, 64 k-points, bands at 2 k-points): 66 s on 16 vCPUs (Intel Xeon).", "Our DFT code, r²SCAN single point with band energies (8 atoms, 147 k-points, bands at 4 k-points): 6 s on 4 vCPUs (AMD EPYC).", "Our DFT code, r²SCAN DFPT Γ-point phonons, permittivity and Born charges with their ground state (8 atoms, 100 k-points, further k-points of its own for the field's response): 32 s on 16 vCPUs (AMD EPYC).", "pydefect, finite-size charge corrections, 28 runs: 2 to 4 s each on 4 vCPUs, summing to 81 s.", "Its runs, timed or not, include those on the perfect crystal, and the semilocal search for the defect's structures."]}}